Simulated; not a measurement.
{"formula": "Ag2HF3", "space_group": "P-1", "property": "band gap", "method": {"name": "HSE06, without phonons or spin–orbit coupling, but for the values that name the coupling", "program": "dft", "known_error": "In our tests on 80 compounds of Cu or Ag, HSE06 missed the measured gap by 0.35 eV on average, and was usually too narrow."}, "notes": ["The change that spin–orbit coupling makes to the gap is from HSE06 made self-consistent with it.", "Coordinates of k are in the reciprocal axes of the conventional cell."], "structure": {"cell": {"a": 4.693, "b": 4.873, "c": 7.193, "alpha": 84.16, "beta": 72.69, "gamma": 74.08}, "sites": [["Ag", "2i", 0.0414, 0.2198, 0.0951], ["Ag", "2i", 0.2526, 0.2488, 0.4956], ["H", "2i", 0.4062, 0.727, 0.1928], ["F", "2i", 0.21, 0.7466, 0.5963], ["F", "2i", 0.2385, 0.6167, 0.1919], ["F", "2i", 0.4139, 0.1319, 0.8123]], "relaxed_in": "r²SCAN", "starting_structure": "a calculated one from the Alexandria database"}, "values": {"band_gap_eV": 2.49, "gap_type": "indirect", "valence_top_at": "zone-boundary point k = (0.5, 0.5, 0)", "conduction_bottom_at": "Γ", "least_direct_gap_eV": 2.92, "least_direct_gap_at": "Γ", "band_gap_with_spin_orbit_eV": 2.37, "least_direct_gap_with_spin_orbit_eV": 2.81}, "ground_state": {"method": "r²SCAN", "program": "dft", "energy_above_hull_meV_per_atom": 38, "band_gap_eV": 1.15, "magnetic_order": "none"}, "run_times": {"this_property": ["HSE06 single point with band energies, 2 runs (12 atoms): 17 s (60 k-points, bands at 6 k-points) and 19 s (120 k-points, bands at 4 k-points) on 16 vCPUs (AMD EPYC).", "r²SCAN+SOC single point with band energies (12 atoms, 48 k-points, with a search for the band edges over many further k-points): 9 s on 16 vCPUs (AMD EPYC).", "HSE06+SOC single point with band energies (12 atoms, 60 k-points, bands at 1 k-point): 92 s on 16 vCPUs (Intel Xeon).", "Together these used 37 vCPU-minutes."]}}